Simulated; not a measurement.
{"formula": "CuMn2(AsO4)2", "space_group": "P-1", "property": "refractive index and optical absorption", "method": {"name": "r²SCAN+U by independent particles, moved to HSE06's gap, without excitons, local fields, phonons or spin–orbit coupling", "program": "dft", "known_error": "We have no test on magnets, and in our tests on 54 other crystals with direct gaps over 1.2 eV, it missed the refractive index measured below the gap by 3% on average."}, "notes": ["The onsets share the error of HSE06's gap. In our tests on 44 magnetic insulators of 3d metals, HSE06 missed the measured gap, mostly an edge of absorption, by 0.7 eV on average, and was usually too wide.", "The remaining notes are on the crystal's structure and ground state.", "r²SCAN+U can choose the wrong magnetic order, or give one to a crystal that really has none."], "caution": "Some of these results are doubtful; see the notes after them.", "values": {"refractive_index_at_long_wavelengths": 1.86, "electronic_permittivity": 3.48, "refractive_index_at_589_nm": 1.94, "refractive_index_at_589_nm_by_polarisation": {"at 28° from c": 1.81, "at 10° from b": 1.96, "at 41° from a": 2.06}, "birefringence_at_long_wavelengths": 0.168, "birefringence_at_589_nm": 0.25, "abbe_number": 8.6, "onset_of_direct_absorption_at_1_per_μm_eV": 2.8, "onset_above_band_gap_eV": 0.09, "onset_of_direct_absorption_at_10_per_μm_eV": 2.9, "direct_absorption_at_589_nm_per_μm": 0, "efficiency_of_an_ideal_solar_cell_0.5_μm_thick_by_direct_absorption_percent": 6.7}, "structure": {"cell": {"a": 5.063, "b": 5.498, "c": 6.803, "alpha": 69.66, "beta": 86.63, "gamma": 69.14}, "sites": [["Cu", "1a", 0, 0, 0], ["Mn", "2i", 0.2723, 0.2435, 0.3099], ["As", "2i", 0.3705, 0.3478, 0.778], ["O", "2i", 0.1563, 0.6753, 0.6583], ["O", "2i", 0.2329, 0.2063, 0.0074], ["O", "2i", 0.3068, 0.6476, 0.1635], ["O", "2i", 0.4007, 0.152, 0.6279]], "relaxed_in": "r²SCAN+U (U = 1.7 eV on Mn)", "starting_structure": "a calculated one from the Open Quantum Materials Database"}, "ground_state": {"method": "r²SCAN+U", "program": "dft", "energy_above_hull_meV_per_atom": 0, "magnetic_order": "antiferromagnetic"}, "notes_on_the_results": {"notes": ["Every transition is moved up by 1.65 eV, which makes the least direct gap 2.80 eV, as in HSE06. The band gap in HSE06 is 2.71 eV, and without phonons nothing is absorbed between the two.", "The transition across r²SCAN+U's least direct gap is weak: its Kane energy 2|p|²/m is 0.03 eV, as a mean over polarisations. No transition at that point up to 3.0 eV higher has a mean Kane energy of 1 eV.", "Some polarisation reaches 1 per μm at 2.80 eV, and at 2.89 eV all of them do, a spread of 0.10 eV. The first polarisation lies at 32° from b and the last at 46° from c, 80° apart.", "Up to 10 eV, the mean ε₂, smoothed by 0.1 eV, has peaks of 1.6 at 3.0 eV, 1.6 at 3.5 eV, 0.76 at 4.2 eV and 1.9 at 7.2 eV.", "Sunlight (AM1.5G) offers 3.9 mA/cm² above the band gap of 2.71 eV, of which a film 500 nm thick on a mirror, with no reflection at its front, absorbs 3.0 by direct transitions. With only the radiative loss of a perfect absorber with that gap, a film's efficiency would be 6.7%. That is as uncertain as the absorption near the edge.", "The shift exceeds the gap that it corrects, so the strength of the absorption near the edge is uncertain. Where that absorption is strong, the index is uncertain too, even at long wavelengths. In a magnet one shift for all transitions is crude, and those within an ion's own shell, which colour many such crystals, are missing.", "The remaining notes are on the crystal's structure and ground state.", "The crystal has moments on Cu, which has no U, and in our tests on such compounds the gap in r²SCAN+U was typically a third of HSE06's."]}, "run_times": {"this_property": ["HSE06 single point with band energies (26 atoms, 24 k-points, bands at 7 k-points, spin-polarised): 64 s on 16 vCPUs (AMD EPYC).", "r²SCAN+U single point with independent-particle optics (26 atoms, 140 k-points, 70-point k-mesh for the optics, 221 bands, k·p interpolation between the k-points, spin-polarised): 2.0 min on 16 vCPUs (AMD EPYC).", "r²SCAN+U single point with independent-particle optics (26 atoms, 140 k-points, 1 k-point for the optics, 53 empty bands, spin-polarised): 1.8 min on 16 vCPUs (AMD EPYC).", "Together these used 78 vCPU-minutes."]}}